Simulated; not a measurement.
{"formula": "Er2Pd2In", "space_group": "P4/mbm", "property": "surface energy and work function", "of": {"face": "(1 0 0)", "terminations": ["In, with Pd at 0.98 Å beneath it as cut", "Pd, with Er at 0.35 Å beneath it as cut"]}, "method": {"name": "r²SCAN on a slab", "program": "our DFT code", "known_error": "In our r²SCAN tests, work functions were 0.2 eV too low on average and up to 0.7 (37 faces of 16 crystals), and five elements' mean surface energies within 21% of measurement; compounds' are untested."}, "notes": ["The surface stress is rough: in our test on one face of a metal, it went from 0.8 to 1.9 N/m with the mesh and the thickness.", "The cut breaks 14.5 Er–In (3.36 Å), 14.5 Er–Pd (2.95 Å), 7.2 Pd–In (3.02 Å) and 3.6 Pd–Pd (2.78 Å) bonds per nm², for the two new faces together.", "The slab's two sides differ, so its energy and stress are their means, and any pair of numbers is in the order of the terminations.", "The slab is bare and stoichiometric. A learned potential (PET-OMat) chose its cut and starting positions, from which r²SCAN relaxed it, with its middle held. A reconstruction may have been missed, and no other thickness was tried.", "The remaining notes are on the crystal's structure and ground state.", "Er is calculated as trivalent, with its 4f electrons held in the core, so their moment and levels are left out. Its PAW file is pslibrary's, regenerated with an added f projector that was set by agreement with VASP."], "caution": "The crystal's structure or ground state is in some doubt; see the notes after the results.", "structure": {"cell": {"a": 7.67, "c": 3.606}, "sites": [["Er", "4g", 0.1731, 0.6731, 0], ["Pd", "4h", 0.372, 0.872, 0.5], ["In", "2b", 0, 0, 0.5]], "relaxed_in": "r²SCAN", "starting_structure": "a calculated one from the Materials Project", "slab": {"atoms": 20, "thickness_A": 15.3, "surface_cell": {"a": 3.61, "b": 7.67, "gamma": 90.0}}}, "values": {"mean_surface_energy_J_per_m2": 1.37, "work_function_eV": [4.16, 3.75], "mean_tensile_surface_stress_averaged_over_directions_N_per_m": 0.7, "outer_atoms_move_out_from_slab_middle_A": [{"In": -0.22}, {"Pd": 0.01}]}, "ground_state": {"method": "r²SCAN", "program": "our DFT code", "energy_above_hull_meV_per_atom": 0, "magnetic_order_without_4f_moments": "none"}, "notes_on_the_results": {"notes": ["Another cut of this face gives 1.36 J/m².", "The remaining notes are on the crystal's structure and ground state.", "Learned potentials relaxed some other structures of this formula and put them higher, and DFT didn't calculate them, so one may still be lower."]}, "run_times": {"this_property": ["The learned potential PET-OMat, first guess at the structure, which DFT may not use (10 atoms): 7 s on 4 vCPUs (AMD EPYC).", "The learned potential PET-OMat, screening and relaxations of candidate slabs, 3 runs (at most 112 atoms): from 26 s (1 face) to 3.3 min (10 faces) on 16 vCPUs (AMD EPYC), summing to 4.3 min.", "Our DFT code, r²SCAN relaxation in a fixed cell, 5 runs (cell with vacuum): from 61 s (20 atoms, 50 k-points, 5 steps) to 3.3 min (30 atoms, 40 k-points, 5 steps) on 16 vCPUs (Intel Xeon), summing to 9.5 min.", "Our DFT code, r²SCAN single point, 9 runs: from 16 s (20 atoms, 540 k-points) to 2.3 min (30 atoms, 75 k-points, cell with vacuum) on 16 vCPUs, summing to 11 min.", "Together these used 6.6 vCPU-hours.", "These runs were for 5 cuts of its faces together."]}}